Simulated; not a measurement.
{"formula": "HgI2Cl", "space_group": "P1", "property": "orbital make-up of the electronic states", "method": {"name": "r²SCAN+rVV10, with Löwdin's projections of the states", "program": "our DFT code", "known_error": "In our tests on 61 crystals, our DFT code and VASP agreed within 0.05 eV on a centre and 1 point on a share nine times in ten, but another choice of orbitals often changes a share by 10 to 60% of itself, and typically moves a centre by 0.1 eV, or by 0.3 for an early metal's d and 0.7 for a metal's p."}, "notes": ["Our DFT code projects the states on free atoms' orbitals, made orthogonal by Löwdin's method, and our own script averages over energy, so counts and shares are approximate.", "A shell's centre is the mean energy of the middle 80% of its filled states, over all its element's atoms, and its marks are the means around their 10% and 90% points. Its count includes its share of the bonds, so a formally empty shell has one too.", "Energies are from the valence-band top, and states are counted down to −17 eV. A shell may have gaps between its marks, so its centre is a mean and needn't be a level. Weight in a distant band can pull a mark far out, and the centre too.", "The shares of the highest filled and the lowest empty state are means over any states that are degenerate with them. Those within 0.3 eV can differ, since a flatter band nearby can outweigh that state.", "The rest of the states lies in shells that aren't named, such as most elements' outer s, or in no orbital, as between the atoms. Most metals' empty p shells aren't projected on, so their neighbours' counts and shares take in part of that weight.", "These states are calculated without spin–orbit coupling, which would split Hg 5d and I 5p.", "The remaining notes are on the crystal's structure and ground state.", "In a crystal of molecules, the gap in r²SCAN+rVV10 was typically 35 to 45% narrower than by G₀W₀ in our tests.", "With spin–orbit coupling a gap in r²SCAN+rVV10 is usually too narrow, so it needn't be nearer the real one than the gap without."], "caution": "The crystal's structure or ground state is in some doubt; see the notes after the results.", "structure": {"cell": {"a": 6.689, "b": 7.093, "c": 7.274, "alpha": 64.09, "beta": 73.97, "gamma": 69.17}, "sites": [["Hg", "1a", 0, 0, 0], ["Hg", "1a", 0.3905, 0.4131, 0.8241], ["I", "1a", 0.3678, 0.8289, 0.613], ["I", "1a", 0.5077, 0.3645, 0.3336], ["I", "1a", 0.9307, 0.4178, 0.7835], ["I", "1a", 0.9012, 0.0854, 0.4526], ["Cl", "1a", 0.0386, 0.6274, 0.1833], ["Cl", "1a", 0.4895, 0.0326, 1.0077]], "relaxed_in": "r²SCAN+rVV10", "starting_structure": "a calculated one from the Alexandria database"}, "values": {"filled_shells": {"Hg 5d": {"electrons_per_atom": 9.9, "centre_eV": -6.23, "lower_mark_eV": -6.8, "upper_mark_eV": -5.3}, "I 5p": {"electrons_per_atom": 5.2, "centre_eV": -1.67, "lower_mark_eV": -4.2, "upper_mark_eV": -0.3}, "Cl 3p": {"electrons_per_atom": 5.5, "centre_eV": -2.25, "lower_mark_eV": -4.8, "upper_mark_eV": -1.1}}, "shares_within_0.3_eV_of_the_valence_band_top_percent": {"I 5p": 93, "Cl 3p": 4, "Hg 5d": 1, "the rest": 2}, "shares_within_0.3_eV_of_the_conduction_band_bottom_percent": {"I 5p": 86, "Cl 3p": 4, "the rest": 10}, "shares_of_the_highest_filled_state_percent": {"I 5p": 92, "Cl 3p": 5, "Hg 5d": 2, "the rest": 2}, "shares_of_the_lowest_empty_state_percent": {"I 5p": 74, "Cl 3p": 5, "Hg 5d": 1, "the rest": 19}}, "ground_state": {"method": "r²SCAN+rVV10", "program": "our DFT code", "energy_above_hull_meV_per_atom": 28, "magnetic_order": "none"}, "notes_on_the_results": {"notes": ["The remaining notes are on the crystal's structure and ground state.", "The crystal's relaxation moved far from the starting structure."]}, "run_times": {"this_property": ["Our DFT code, r²SCAN+rVV10 single point with density of states (8 atoms, 4×4×4 k-mesh, 9×9×9 k-mesh for the density of states): 1.9 min on 16 vCPUs (Intel Xeon)."]}}